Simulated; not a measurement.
{"material": "amorphous SiO₂/largely crystalline HfO₂ with an oxide layer of 50% La and 50% Zr, at 3.6×10¹⁴ cations/cm²", "family": "thinner and thicker dipole layers between amorphous silica and largely crystalline hafnia", "design": {"dopant": "La", "codopant": "Zr", "share": 50, "cations": 4}, "added_cations_1e14_per_cm2": {"La": 1.81, "Zr": 1.81}, "method": "Learned potentials made this structure. NEP89 quenched the two films, and PET-MAD relaxed them, and then, with every mass set to 25 u, melted the middle of the stack at 5000 K, held it at 3200 K for 4.5 ps, cooled it to 1400 K in 9 ps and then to 100 K, and relaxed it. r²SCAN at 500 eV (PAW, Γ point, dipole correction) then relaxed it for up to 12 steps, towards 0.12 eV/Å. Atoms tagged 0 stayed where the potentials put them, and those tagged 2 moved as one body. The undoped stacks' and crystalline oxides' values were calculated beforehand in the DFT code, with the same PAW files. A threshold shift is the vacuum step of a blank, which is the same stack with a layer of HfO₂, less this stack's. The blank's layer has as many cations as this one. What HSE06 adds to the blank is taken from a blank with eight. No cell was tested for whether bonds still join the silica to the hafnia.", "check_against_measurements": "At this dose the method failed its check. With La, Al and Y, mean shifts from the blank were 0.165 V off, where predicting no shift gives 0.166, though the three came out in the measured order. From the stack with no layer, which wasn't the check's zero, they were 0.05 V off. The measured values were interpolated or scaled from other doses, and the other elements and quantities are unchecked at this one. Measured with La alone, in other stacks: −55 mV for each 10¹⁴/cm² (Suarez-Segovia et al., IEEE Electron Device Letters), and −0.35 V from a cap of unknown dose (Sato et al., VLSI Symposium 2008). No measured shift was compared for Zr.", "limits": "There is no silicon channel, gate metal or fixed charge, and the layer was put at the interface by hand. The potentials have no explicit long-range electrostatics. PET-MAD's energies favour large dipoles more than r²SCAN's do, so it probably exaggerates differences between layers. The slab's free faces can set its gap. The melt's height is fixed by an assumed volume for each oxide, which the added thickness mostly repeats.", "note": "This is one small glass. Its step scatters from glass to glass by 0.6 to 1.2 V, depending on the layer, so only the mean of many is a prediction. A state's shares are as the DFT code divides it among the atoms, and another division would give other shares.", "zero_of_the_shifts": "The blank only adds HfO₂ to HfO₂, which should shift nothing, yet its vacuum step lies 0.21 ± 0.05 V from that of the stack with no layer, for an unknown cause. So the zero of these shifts is unsure by about that much, and those from the blank were mostly more negative than the measured ones.", "threshold_shift_of_all_cells_V": {"mean": -0.257, "standard_error": 0.071, "cells": 127, "mean_from_the_stack_with_no_layer": -0.046}, "r2SCAN": {"vacuum_step_hafnia_less_silica_eV": -0.885, "slab_gap_eV": 3.892, "highest_filled_state_shares": {"O": 0.95, "Si": 0.0, "Hf": 0.05, "Zr": 0.0, "La": 0.0}, "lowest_empty_state_shares": {"O": 0.37, "Si": 0.01, "Hf": 0.09, "Zr": 0.41, "La": 0.12}, "threshold_shift_V": -0.035, "largest_force_left_eV_per_angstrom": 1.325, "dopants": {"La": {"effective_coordination_number": 4.29, "oxygen_bond_angstrom": 2.392, "share_of_its_oxygens_on_Si": 0.22, "share_of_its_oxygens_on_Hf": 0.89}, "Zr": {"effective_coordination_number": 4.07, "oxygen_bond_angstrom": 2.041, "share_of_its_oxygens_on_Si": 0.14, "share_of_its_oxygens_on_Hf": 0.71}}, "Si_O_Si_bridges": 43, "oxygens_on_one_Si": 10, "O_O_bonds": 0}, "structure_from_the_learned_potentials": {"cell_angstrom": [10.5, 10.5, 28.0], "elements": "O Si O Si O O O O O O Si O Si O O O O Si O Si O O O Si O O Si O O O O Si Si Si O O Si O Si O O O O O O O Si Si Si O Si O Si Si O Si O O O O Si O Si Si O O O O O O Si O O Hf O O Hf Hf Hf Hf O Hf O O Hf O Hf Hf Hf Hf O Hf O O O Hf O O Hf Hf O O O O O O O O O O O Hf Hf O O O O O Hf O Hf Hf O Hf Hf O O O Hf O O O O O O O Hf O O O O O O O O O Zr La La O O Zr O O O", "tags": "01110011101001001010010001100110000011100011000111010000011110111111101121121222211212222111122112211222212212121121222121121112222112111112121111111111111", "positions_angstrom": [[3.092, 1.121, 7.808], [10.483, 8.606, 11.363], [5.269, 6.056, 10.095], [5.777, 9.15, 11.008], [2.183, 6.984, 6.017], [3.866, 6.94, 8.057], [1.623, 2.336, 9.677], [9.684, 8.022, 10.094], [2.434, 9.948, 12.507], [9.058, 6.115, 8.726], [2.658, 9.389, 11.017], [5.565, 9.463, 7.65], [1.804, 0.98, 8.773], [0.371, 5.85, 10.683], [3.583, 2.873, 5.994], [0.832, 9.074, 6.655], [8.583, 1.461, 10.569], [8.568, 6.41, 7.216], [2.135, 10.319, 9.809], [7.041, 9.083, 8.211], [3.903, 4.361, 8.291], [10.068, 8.223, 12.848], [1.005, 6.893, 8.328], [4.42, 4.039, 6.777], [9.868, 6.897, 6.326], [6.184, 7.841, 11.938], [6.496, 3.676, 12.042], [9.535, 0.22, 5.647], [8.294, 2.97, 8.276], [0.381, 1.806, 11.963], [4.187, 8.968, 10.655], [8.001, 0.454, 6.18], [0.483, 0.132, 6.382], [3.167, 1.306, 6.203], [6.786, 10.088, 5.442], [8.024, 4.979, 6.593], [3.934, 2.245, 13.219], [10.064, 3.29, 13.759], [9.304, 4.09, 12.501], [7.524, 7.674, 7.457], [7.779, 2.079, 6.001], [0.487, 0.898, 7.829], [6.828, 9.041, 9.788], [9.418, 5.592, 12.937], [7.997, 10.326, 7.709], [5.934, 3.531, 6.983], [3.774, 6.914, 6.413], [8.249, 2.909, 9.938], [1.666, 2.491, 11.279], [1.55, 8.193, 11.003], [7.532, 3.424, 6.925], [4.142, 6.403, 12.594], [3.947, 5.738, 9.164], [5.308, 9.598, 6.053], [4.627, 8.132, 5.701], [0.841, 7.464, 6.804], [4.285, 0.281, 5.635], [6.745, 3.316, 10.483], [6.03, 10.41, 11.949], [10.133, 10.132, 11.211], [9.501, 0.938, 11.827], [4.343, 5.45, 5.949], [10.344, 6.702, 9.455], [5.449, 6.402, 11.683], [9.25, 3.86, 10.874], [1.71, 6.257, 12.99], [1.562, 3.995, 11.866], [2.83, 5.674, 10.317], [8.718, 0.845, 13.261], [1.712, 0.873, 5.57], [1.734, 5.577, 11.498], [3.077, 1.946, 11.867], [3.827, 3.001, 20.551], [8.852, 6.361, 18.433], [2.428, 1.334, 18.797], [9.028, 8.247, 22.506], [1.441, 5.292, 17.357], [10.324, 2.996, 22.134], [2.413, 8.249, 21.033], [5.076, 2.997, 22.136], [6.548, 9.997, 20.744], [6.266, 0.685, 17.292], [2.554, 10.152, 16.578], [9.077, 6.496, 20.548], [9.014, 10.077, 18.412], [9.027, 1.249, 22.506], [10.324, 6.496, 22.134], [10.326, 9.996, 22.135], [7.661, 1.247, 21.03], [1.318, 3.24, 14.817], [10.25, 1.363, 18.701], [1.13, 1.083, 17.174], [8.712, 7.014, 15.144], [9.076, 9.996, 20.549], [3.778, 8.25, 22.509], [8.424, 2.303, 14.841], [7.842, 3.361, 12.938], [3.778, 4.753, 22.51], [2.412, 4.75, 21.034], [3.509, 2.909, 18.45], [3.122, 3.351, 14.096], [0.968, 4.747, 22.556], [3.778, 1.25, 22.508], [9.028, 4.748, 22.507], [1.299, 6.499, 20.745], [1.573, 8.163, 14.954], [9.078, 2.997, 20.548], [6.221, 8.246, 22.554], [9.75, 2.265, 16.391], [6.55, 2.996, 20.745], [1.983, 3.157, 16.857], [5.076, 9.996, 22.135], [10.442, 6.829, 14.148], [0.172, 9.746, 17.362], [6.22, 1.246, 22.557], [5.289, 9.527, 17.509], [1.299, 2.997, 20.747], [1.299, 9.999, 20.746], [7.662, 4.747, 21.03], [7.914, 10.084, 16.831], [2.411, 1.248, 21.034], [1.69, 8.398, 17.152], [2.629, 8.221, 18.86], [7.661, 8.247, 21.031], [2.606, 10.094, 14.466], [1.334, 1.216, 15.018], [5.342, 2.869, 12.76], [3.827, 9.998, 20.55], [5.075, 6.496, 22.134], [6.548, 6.496, 20.744], [3.828, 6.5, 20.55], [5.141, 2.34, 17.647], [0.93, 5.18, 15.381], [0.97, 8.247, 22.558], [0.209, 6.966, 17.586], [7.655, 1.287, 18.791], [9.067, 2.975, 18.386], [7.879, 4.613, 18.965], [2.731, 4.757, 18.842], [0.97, 1.246, 22.558], [2.909, 6.69, 16.679], [6.22, 4.746, 22.556], [8.211, 8.243, 18.946], [10.248, 4.576, 18.191], [6.739, 1.297, 15.356], [4.173, 8.737, 14.453], [3.455, 6.89, 14.417], [4.804, 7.491, 18.235], [6.337, 9.906, 14.032], [5.222, 6.281, 15.195], [7.723, 3.974, 15.685], [7.144, 5.854, 15.51], [4.184, 0.903, 14.104], [7.103, 6.454, 17.371], [6.431, 5.266, 12.291]]}, "structure_after_r2SCAN": {"cell_angstrom": [10.5, 10.5, 28.0], "elements": "O Si O Si O O O O O O Si O Si O O O O Si O Si O O O Si O O Si O O O O Si Si Si O O Si O Si O O O O O O O Si Si Si O Si O Si Si O Si O O O O Si O Si Si O O O O O O Si O O Hf O O Hf Hf Hf Hf O Hf O O Hf O Hf Hf Hf Hf O Hf O O O Hf O O Hf Hf O O O O O O O O O O O Hf Hf O O O O O Hf O Hf Hf O Hf Hf O O O Hf O O O O O O O Hf O O O O O O O O O Zr La La O O Zr O O O", "tags": "01110011101001001010010001100110000011100011000111010000011110111111101121121222211212222111122112211222212212121121222121121112222112111112121111111111111", "positions_angstrom": [[3.092, 1.121, 7.808], [10.535, 8.5, 11.444], [5.323, 5.983, 10.01], [5.768, 9.056, 10.956], [2.183, 6.984, 6.017], [3.866, 6.94, 8.057], [1.667, 2.34, 9.66], [9.658, 7.881, 10.249], [2.52, 9.894, 12.375], [9.058, 6.115, 8.726], [2.674, 9.299, 10.902], [5.565, 9.463, 7.65], [1.804, 0.98, 8.773], [0.378, 5.714, 10.665], [3.583, 2.873, 5.994], [0.832, 9.074, 6.655], [8.902, 1.449, 10.443], [8.568, 6.41, 7.216], [2.12, 10.246, 9.725], [7.041, 9.083, 8.211], [3.903, 4.361, 8.291], [10.16, 8.14, 12.958], [1.005, 6.893, 8.328], [4.42, 4.039, 6.777], [9.868, 6.897, 6.326], [6.174, 7.747, 11.882], [6.619, 3.567, 12.053], [9.535, 0.22, 5.647], [8.294, 2.97, 8.276], [0.61, 1.719, 11.964], [4.196, 8.854, 10.543], [8.001, 0.454, 6.18], [0.483, 0.132, 6.382], [3.167, 1.306, 6.203], [6.786, 10.088, 5.442], [8.024, 4.979, 6.593], [4.061, 2.154, 13.146], [10.19, 3.278, 13.667], [9.257, 4.135, 12.613], [7.524, 7.674, 7.457], [7.779, 2.079, 6.001], [0.487, 0.898, 7.829], [6.863, 8.975, 9.777], [9.284, 5.603, 13.246], [7.997, 10.326, 7.709], [5.934, 3.531, 6.983], [3.774, 6.914, 6.413], [8.342, 2.871, 9.939], [1.84, 2.459, 11.255], [1.572, 8.095, 10.972], [7.532, 3.424, 6.925], [4.288, 6.087, 12.529], [3.947, 5.738, 9.164], [5.308, 9.598, 6.053], [4.627, 8.132, 5.701], [0.841, 7.464, 6.804], [4.285, 0.281, 5.635], [6.834, 3.053, 10.535], [6.026, 10.339, 11.848], [10.269, 10.029, 11.211], [9.731, 0.904, 11.738], [4.343, 5.45, 5.949], [10.355, 6.652, 9.478], [5.565, 6.263, 11.597], [9.192, 3.888, 10.993], [1.773, 6.244, 12.926], [1.737, 3.953, 11.847], [2.84, 5.733, 10.295], [8.929, 0.796, 13.149], [1.712, 0.873, 5.57], [1.769, 5.53, 11.462], [3.267, 1.894, 11.747], [4.273, 3.111, 20.263], [9.217, 6.476, 17.993], [2.862, 1.388, 18.567], [9.473, 8.357, 22.218], [1.848, 5.318, 17.206], [10.77, 3.106, 21.846], [2.859, 8.358, 20.745], [5.522, 3.106, 21.848], [6.994, 10.106, 20.456], [6.613, 0.966, 16.96], [2.933, 10.16, 16.393], [9.522, 6.606, 20.26], [9.38, 10.262, 18.146], [9.473, 1.359, 22.218], [10.77, 6.606, 21.846], [10.771, 10.105, 21.847], [8.107, 1.356, 20.742], [1.458, 3.204, 14.726], [10.556, 1.46, 18.416], [1.529, 1.133, 17.006], [9.267, 6.502, 15.795], [9.522, 10.105, 20.261], [4.224, 8.359, 22.221], [8.809, 1.964, 14.836], [7.866, 3.354, 13.139], [4.224, 4.863, 22.222], [2.858, 4.86, 20.746], [3.889, 3.0, 18.198], [3.287, 3.254, 14.024], [1.414, 4.857, 22.268], [4.224, 1.36, 22.22], [9.474, 4.858, 22.219], [1.745, 6.608, 20.457], [1.76, 8.101, 14.89], [9.524, 3.107, 20.26], [6.667, 8.356, 22.266], [10.432, 2.414, 16.138], [6.995, 3.106, 20.457], [2.393, 3.188, 16.693], [5.521, 10.106, 21.847], [10.709, 6.761, 14.261], [0.556, 9.763, 17.241], [6.666, 1.356, 22.269], [5.97, 9.649, 16.912], [1.744, 3.107, 20.459], [1.745, 10.108, 20.458], [8.108, 4.856, 20.742], [8.627, 10.9, 16.31], [2.857, 1.358, 20.746], [2.094, 8.426, 17.019], [3.149, 8.347, 18.64], [8.107, 8.357, 20.743], [2.742, 9.997, 14.311], [1.611, 1.144, 14.828], [5.449, 2.828, 12.764], [4.273, 10.108, 20.262], [5.521, 6.606, 21.846], [6.994, 6.606, 20.456], [4.273, 6.609, 20.262], [5.461, 2.49, 17.263], [1.342, 5.195, 15.228], [1.416, 8.357, 22.27], [0.744, 7.021, 17.587], [7.966, 1.376, 18.545], [9.316, 3.139, 17.972], [8.284, 4.771, 18.69], [3.18, 4.851, 18.61], [1.416, 1.356, 22.27], [3.356, 6.724, 16.515], [6.666, 4.855, 22.268], [8.557, 8.377, 18.525], [10.604, 4.637, 17.892], [6.855, 1.413, 15.025], [4.329, 8.558, 14.283], [3.751, 6.698, 14.354], [5.283, 7.657, 18.051], [6.33, 9.893, 13.954], [5.648, 5.984, 14.912], [8.246, 3.605, 16.16], [7.476, 5.445, 15.515], [4.313, 0.781, 13.974], [7.187, 6.382, 17.192], [6.646, 5.169, 12.066]]}, "run_times": ["melt and quench of 2 cells with the learned potential PET-MAD, 64 runs (155 atoms): 3,767 to 5,596 s each on 4 vCPUs (AMD EPYC, Intel Xeon).", "r²SCAN relaxation, 128 runs (155 atoms): 109 to 782 s each on 16 vCPUs (AMD EPYC, Intel Xeon).", "HSE06 single point, 3 runs (155 atoms): 532 to 714 s each on 16 vCPUs (AMD EPYC, Intel Xeon)."]}